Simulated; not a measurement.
{"formula": "CaPd2Al", "space_group": "Pmmn", "property": "Bader charges", "method": {"name": "r²SCAN, with Bader's analysis of the density", "program": "our DFT code", "known_error": "In our tests on over 100 crystals, our DFT code's and VASP's mean charges of an element differed by 0.01 e in the median, and by about 0.3 e at most, in perchlorates, where our DFT code's match a calculation with all the electrons."}, "notes": ["A Bader charge is not an oxidation state: in a salt it's usually smaller, and in an alloy it also counts how the atoms share the space.", "Our own script averages the atoms' charges, and gives any maximum of the density on a bond between two like atoms of a non-metal or metalloid to those atoms.", "Electrons between the atoms, as in an electride, count as an atom's unless the density has a maximum there."], "values": {"mean_charges_e": {"Ca": 1.43, "Pd": -1.49, "Al": 1.56}, "mean_basin_volumes_Å3": {"Ca": 14.4, "Pd": 27.5, "Al": 10.7}}, "structure": {"origin_choice": 2, "cell": {"a": 4.272, "b": 6.74, "c": 5.563}, "sites": [["Ca", "2a", 0.25, 0.25, 0.1526], ["Pd", "4e", 0.25, 0.0473, 0.6503], ["Al", "2b", 0.25, 0.75, 0.3591]], "relaxed_in": "r²SCAN", "starting_structure": "a calculated one from the Alexandria database"}, "ground_state": {"method": "r²SCAN", "program": "our DFT code", "energy_above_hull_meV_per_atom": 62, "magnetic_order": "none"}, "run_times": {"this_property": ["Our DFT code, r²SCAN single point with Bader charges (8 atoms, 588 k-points): 45 s on 4 vCPUs (Intel Xeon)."]}}